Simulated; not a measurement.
{"formula": "Se", "space_group": "P3_221", "property": "relaxed structure and ground state", "method": {"name": "BLYP", "program": "dft", "in_general": "The crystal is relaxed with density functional theory in a plane-wave PAW code, using BLYP, a GGA functional, with spin. DFT starts from a learned potential's guess (PET-MAD or PET-OMat) where that lies near the starting structure, and from the starting structure too where the guess goes far. A few collinear magnetic orders are tried wherever a moment survives, and the relaxation keeps the starting symmetry unless such an order lowers it. All this is at 0 K, for perfectly ordered crystals, without zero-point energy, spin–orbit coupling, a Hubbard U or long-range dispersion forces."}, "caution": "Some of these results are doubtful; see the notes after them.", "structure": {"cell": {"a": 9.008, "c": 5.066}, "sites": [["Se", "3a", 0.1091, 0, "2/3"]], "relaxed_in": "BLYP", "starting_structure": "a measured one from the Crystallography Open Database", "before_relaxation": {"space_group": "P3_221", "cell": {"a": 4.355, "c": 4.949}, "sites": [["Se", "3a", 0.217, 0, "2/3"]]}}, "values": {"volume_Å3_per_atom": 118.67, "density_g_per_cm3": 1.11, "formation_energy_eV_per_atom": 0.0, "band_gap_eV": 1.76, "least_direct_gap_eV": 1.87, "magnetic_order": "none"}, "measured": ["The calculation began from the structure of COD 9008579 (Wyckoff, Crystal Structures, volume 1, 1963)."], "notes_on_the_results": {"notes": ["Relaxed Se: space group P3_221, 3 atoms in the primitive cell, 118.67 Å³ per atom, 1.11 g/cm³", "Neighbours: Se has 2 Se at 2.40 Å (104° apart).", "The strongest bonds, judged by their lengths, form chains, and the shortest contact between those is Se–Se at 7.77 Å.", "DFT ends in this structure from a learned potential's guess, which lay near the starting structure.", "Formation energy: 0.000 eV per atom, from trigonal Se (space group P3_121).", "Magnetism: no moments survive from a start with parallel spins.", "Band gap (BLYP): 1.76 eV, indirect, from a point near k = (0.33, 0.33, 0.3) to H. At their nearest, the two edges' k-points lie 0.25 Å⁻¹ apart. The least direct gap is 1.87 eV, at a point near k = (0.33, 0.28, 0.46). Here k is in the reciprocal axes of the conventional cell."], "on_the_method": {"caveats": ["Its layers, chains or molecules are all but unbound in this functional, so its volume probably depends on where the relaxation stopped."]}}, "run_times": {"this_calculation": ["BLYP single point (3 atoms, 5×5×5 k-mesh, spin-polarised): 5 s on 4 vCPUs (Intel Xeon).", "BLYP relaxation, unconverged (3 atoms, 5×5×5 k-mesh, 30 steps): 77 s on 4 vCPUs (Intel Xeon).", "BLYP relaxation, 2 runs (3 atoms): 6 s (36 k-points, 2 steps) and 81 s (180 k-points, 12 steps) on 4 vCPUs (Intel Xeon).", "BLYP single point with band energies, 3 runs (3 atoms, 36 k-points): from 5 s (bands at 15 k-points) to 10 s (bands at 53 k-points) on 4 vCPUs (Intel Xeon), summing to 24 s.", "Together these used 13 vCPU-minutes."]}}